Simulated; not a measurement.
{"formula": "Sr2PbS3", "space_group": "Immm", "property": "spin–orbit splittings at the band edges", "method": {"name": "r²SCAN with spin–orbit coupling", "program": "dft", "known_error": "In our tests on 11 semiconductors with no atom heavier than tellurium, r²SCAN's split-off energies were typically 5% under the measured ones (in Carrier and Wei, arXiv:cond-mat/0403409), while its gaps are usually too narrow, and its spin splittings have had only one test against measurement (Sakano et al., arXiv:1205.3005)."}, "notes": ["The bands, and so the gap, were made self-consistent with spin–orbit coupling, with no atom moved.", "The crystal has an inversion, which with time reversal keeps every level twofold, so no band's spins are split.", "Coordinates of k are in the reciprocal axes of the conventional cell.", "The remaining notes are on the crystal's structure and ground state.", "The gap in r²SCAN+rVV10 is typically 20 to 30% too narrow, by our tests.", "With spin–orbit coupling a gap in r²SCAN+rVV10 is usually too narrow, so it needn't be nearer the real one than the gap without."], "values": {"r²SCAN_gap_without_the_coupling_eV": 2.56, "r²SCAN_gap_with_the_coupling_eV": 2.03, "valence_top_at": "zone-boundary point k = (0, 0.5, 0.5)", "conduction_bottom_at": "zone-boundary point k = (0, 0.5, 0.5)", "valence_spin_splitting_meV": 0, "valence_spin_splitting_coefficient_α_eV_Å": 0, "conduction_spin_splitting_meV": 0, "conduction_spin_splitting_coefficient_α_eV_Å": 0}, "structure": {"cell": {"a": 4.239, "b": 5.985, "c": 12.743}, "sites": [["Sr", "4i", 0, 0, 0.3345], ["Pb", "2a", 0, 0, 0], ["S", "2d", 0.5, 0, 0.5], ["S", "4j", 0.5, 0, 0.168]], "relaxed_in": "r²SCAN+rVV10", "starting_structure": "a calculated one from the Open Quantum Materials Database"}, "ground_state": {"method": "r²SCAN+rVV10", "program": "dft", "energy_above_hull_meV_per_atom": 9, "magnetic_order": "none"}, "notes_on_the_results": {"notes": ["Without the coupling, the conduction edge at the zone-boundary point k = (0.5, 0.5, 0) has three levels within 1.66 eV. With it, the second pair of levels there lies 1.36 eV higher than the first, and the third 2.15 eV higher. The closest fit to one threefold level has a split-off energy of 1.24 eV. That doesn't count as a value, since levels so far apart may be unrelated, and fit by chance.", "Without the coupling, the valence edge isn't a threefold level that lies clear of the other bands, so it gets no split-off energy."]}, "run_times": {"this_property": ["r²SCAN single point, 2 runs (6 atoms): 5 s (72 k-points) and 9 s (240 k-points) on 4 vCPUs (Intel Xeon).", "r²SCAN single point with band energies, 2 runs (6 atoms, 72 k-points): 9 s (bands at 29 k-points) and 11 s (bands at 80 k-points) on 4 vCPUs (Intel Xeon).", "r²SCAN+SOC single point with band energies (6 atoms, 72 k-points, with a search for the band edges over many further k-points): 13 s on 16 vCPUs (Intel Xeon).", "Together these used 5.7 vCPU-minutes."]}}